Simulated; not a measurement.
{"formula": "RbAlSiO4", "space_group": "Pna2_1", "property": "point defect", "of": {"defect": "interstitial H"}, "method": {"name": "r²SCAN supercell at one k-point, searched from several starting structures in PBEsol, corrected for its size, and set against HSE06's band edges", "program": "VASP 6.6.1, with our DFT code for the band edges and the permittivity, and pydefect 0.10.1 for the correction", "known_error": "Hydrogen's levels were 0.07 eV from measured ones on average in eight semiconductors, though in wide gaps it came out deep where a shallow state is also seen; formation energies were 0.5 eV off for Schottky and Frenkel pairs, nearly all in halides, and a like calculation of neutral oxygen vacancies was 0.8 eV off."}, "notes": ["Charges from +1 to −1 were calculated, in a supercell of 56 atoms whose images lie 10.2 Å apart. There, at one mean-value k-point, away from Γ, VASP relaxed eleven defect structures with PBEsol, and then, with r²SCAN, the best at each charge that the defect held. A relaxation stops, often at its first step in the second functional, once it is predicted to gain under 4 meV more in the first or 8 meV in the second, and that gain is counted. One that runs out of steps may have up to 50 meV left. The size correction (after Kumagai and Oba) uses a static permittivity of 6.5 to 7.7 by axis.", "Only its likeliest places were calculated, so a lower one may have been missed. Only the nearest neighbours are listed, so longer bonds may be left out. HSE06 often makes so wide a gap too narrow, by a few tenths of an eV or, in the widest, by over 2 eV, so levels may lie further from one edge or both than is given, and one just inside the true gap may be missed. The edges' error also passes into the formation energies of charged states, and of those with a shallow or localised carrier.", "The remaining notes are on the crystal's structure and ground state.", "The gap in r²SCAN is typically 20 to 30% too narrow, by our tests."], "values": {"host_band_gap_eV": 6.25, "stable_charges": [1, -1], "transition_levels": [{"charges": "+1/-1", "above_valence_band_eV": 4.0, "below_conduction_band_eV": 2.25}], "formation_energy_with_fermi_level_at_valence_band_top_eV": {"+1": -1.47, "0": 3.04, "-1": 6.54}, "formation_energy_with_fermi_level_in_mid_gap_eV": 1.65, "growth_for_these_energies": {"favours_the_defect": "most", "chemical_potentials_from_elements_at_0_K_eV": {"H": -0.71}, "in_equilibrium_with": ["H₂ gas at 1000 K and 1 bar"]}}, "structure": {"cell": {"a": 8.756, "b": 9.209, "c": 5.324}, "sites": [["Rb", "4a", 0.0011, 0.2065, 0], ["Al", "4a", 0.1875, 0.5832, 0.0196], ["Si", "4a", 0.1934, 0.416, 0.52], ["O", "4a", 0.0097, 0.415, 0.5184], ["O", "4a", 0.2423, 0.9595, 0.743], ["O", "4a", 0.2429, 0.0337, 0.2237], ["O", "4a", 0.2476, 0.7564, 0.1024]], "relaxed_in": "r²SCAN", "starting_structure": "a calculated one from the Materials Project"}, "ground_state": {"method": "r²SCAN", "program": "our DFT code", "energy_above_hull_meV_per_atom": 0, "magnetic_order": "none"}, "notes_on_the_results": {"notes": ["Aligned by the mean electrostatic potential, HSE06's valence-band top lies 0.83 eV below r²SCAN's, and its conduction-band bottom 0.22 eV above r²SCAN's, whose gap is 5.20 eV with the supercell's settings. Unless it is said below, a deep level stays put while those edges move, so its depth changes by that edge's shift.", "The level (+1/−1) takes more than one electron at once (negative U), and there the charge 0 lies 0.50 eV higher.", "At a charge of +1, it has 1 O at 0.99 Å. At a charge of −1, it has 1 Al at 1.76 Å.", "H₂ is taken as no richer than at 1000 K and 1 bar, and all else is at 0 K. Steam and hydrogen's other gaseous compounds are counted only as solids at 0 K, so in a crystal that hydrogen reduces easily the true formation energy is higher. With the Fermi level less than 1.47 eV above the valence-band top its energy is below zero, so it would form until it had pushed the Fermi level back."]}, "run_times": {"this_property": ["Our DFT code, r²SCAN single point (28 atoms, 24 k-points): 16 s on 4 vCPUs (AMD EPYC).", "Our DFT code, HSE06 single point with band energies (28 atoms, 18 k-points, bands at 1 k-point): 2.0 min on 16 vCPUs (AMD EPYC).", "Our DFT code, r²SCAN single point with band energies (28 atoms, 54 k-points, bands at 4 k-points): 26 s on 4 vCPUs (AMD EPYC).", "Our DFT code, r²SCAN DFPT Γ-point phonons, permittivity and Born charges with their ground state (28 atoms, 24 k-points, further k-points of its own for the field's response): 70 s on 16 vCPUs (AMD EPYC).", "pydefect, finite-size charge corrections, 11 runs: 2 s each on 4 vCPUs (Intel Xeon), summing to 22 s.", "Its runs, timed or not, include those on the perfect crystal, and any on an element, but not those behind its hull of competing phases."]}}